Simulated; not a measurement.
{"formula": "LiH", "space_group": "Fm-3m", "property": "the gap in a hybrid made for molecules, with unscreened exchange at long range", "method": {"name": "a long-range corrected hybrid, starting from the crystal as relaxed in r²SCAN", "program": "dft", "settings": {"hybrid": "CAM-B3LYP"}, "run_in": "CAM-B3LYP", "as_run": ["The DFT code calculated the crystal as relaxed in r²SCAN, with no atom moved, in CAM-B3LYP, which has 19% exact exchange at short range and 65% at long range, with parameters fitted to molecules."], "in_general": "CAM-B3LYP (Yanai et al., 2004) and LC-ωPBE (Vydrov and Scuseria, 2006) lack a crystal's screening. Spin–orbit coupling and zero-point motion are left out. Allowing for those, in our tests CAM-B3LYP's gaps were 1 to 3 eV too wide in semiconductors and main-group oxides, and LC-ωPBE's 4 to 5, reaching 5 and 7 with partly filled d shells. CAM-B3LYP was within about 1 eV in alkali halides and alkaline-earth fluorides. The DFT code gives the levels and the moments. Our own scripts find the band edges, taking levels between the k-mesh's points from a like hybrid of shorter range."}, "notes": ["The DFT code calculated the crystal as relaxed in r²SCAN, with no atom moved, in CAM-B3LYP, which has 19% exact exchange at short range and 65% at long range, with parameters fitted to molecules."], "structure": {"cell": {"a": 4.006}, "sites": [["Li", "4a", 0, 0, 0], ["H", "4b", 0.5, 0.5, 0.5]], "relaxed_in": "r²SCAN", "starting_structure": "a measured one, of the deuterated compound, from the Crystallography Open Database"}, "values": {"band_gap_by_CAM-B3LYP_in_eV": 7.28}, "notes_on_the_results": {"notes": ["Band gap (CAM-B3LYP): 7.28 eV, direct, at X. r²SCAN's own gap is 3.63 eV, and direct."]}, "run_times": {"this_calculation": ["CAM-B3LYP single point (2 atoms, 7×7×7 k-mesh): 1 s on 16 vCPUs (Intel Xeon).", "The DFT code, double-range-separated hybrid single point with band energies (2 atoms, 7×7×7 k-mesh, bands at 2 k-points): 2 s on 16 vCPUs (Intel Xeon).", "Together these used 48 vCPU-seconds."]}}